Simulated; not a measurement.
{"what": "Modifying a surface, as before an etch: added HCl, on hydroxylated bixbyite In₂O₃(111), with 3.4 bridging OH per nm²", "coverage": "1 HCl molecule in the cell, which is 0.6 per nm², or 1 for each (1×1) cell of the unreconstructed face", "series": "The coverage changes, through 1, 2, 4, 6 and 8 in the cell.", "method": "Plane-wave PAW DFT in our DFT code, with a smooth cutoff centred on 570 eV, a Γ-centred 2×2 mesh, a dipole correction, and Gaussian smearing of 0.02 eV, extrapolated to zero. Slabs and gases were relaxed in r²SCAN+rVV10. RPBE, rev-vdW-DF2 and HSE06 are single points on the r²SCAN+rVV10 structures and lattice, and of those only rev-vdW-DF2 has dispersion. The cell keeps the untreated lattice, so a modified layer can be strained. Energies have no zero-point, thermal or spin–orbit terms, and none is a barrier. Each slab's energy had a search for lower electronic states, spin-polarised ones included (a lighter one in HSE06). Each gas is the lowest of a few shapes, in each functional's own lowest spin, which needn't be the measured ground state.", "starting_surface": "In₄₈H₁₂O₇₈, over 177.7 Å². The slab was cut from the bulk crystal, with 3 trilayers, of which the lowest is held. Water was split on it, at places that were sought with the learned potential PET-MAD and ranked in r²SCAN+rVV10. Its back has the same ending, which is held too.", "search": "Basin hopping with short anneals, on the learned potentials PET-MAD-XS and PET-MAD-S (1.6), which have no spin, tried 4,465 structures, with the added atoms on the surface, in its bonds and beneath it. The lowest structures with other added elements were also tried here, first on a learned potential. The surface's own atoms could move, but none was added or lost. A structure didn't count if a molecule had come off (but for a hydride that hydrogen bonds hold), if two like added atoms had bonded, if one lay among the held atoms, or if it stood over 6 Å above the starting top. DFT calculated 16 of them and relaxed 15, with PET-MAD-S choosing the optimiser's steps. The lowest in this cell needn't be the real surface's form, nor one that it can reach.", "known_errors": "This surface's values haven't been checked against measurements. On elemental metals, r²SCAN+rVV10 overbound 14 measured adatoms by a mean 12% of their bonds (0.41 eV), and RPBE erred by 5%. Against nine measured enthalpies of reactions among main-group gases, the bare electronic energies were off by a mean 2% (0.16 eV) in r²SCAN+rVV10, 8% in RPBE, 5% in rev-vdW-DF2 and 2% in HSE06. Against four of tungsten's fluorides, which also lack spin–orbit coupling, r²SCAN+rVV10 overbound by a mean 7% (0.9 eV). Removal energies haven't been checked against measurements, and aren't etch rates. They can jump by several eV between coverages, with how well the hole heals. Of about 1,600 whose remaining atoms another calculation also reached, a fifth were over 10% lower with the rest in its lowest known form. RPBE's removal energies can be far below the others'. In one test each on Si, TiN and HfO₂, relaxing the slabs in RPBE at its own volume raised them by 1, 5 and 19% (up to 0.65 eV), which closed under a fifth of that difference. A second search, twice as hard and from another seed, ended over 0.05 eV a cell above or below the first in 3 of 78 plain overlayers, and in 33 of 76 rebuilt layers. Those 33 differed by a median 3% of the mean reaction energy (0.04 eV), and four by over 10%. On the same structures and one k-point, VASP differed from our DFT code by a mean 0.7% in both 173 reaction energies (0.01 eV) and 100 removal energies (0.03 eV). Lower structures can still have been missed. A rebuilt layer's shift of levels depends on the structure that its search ended in, which all the methods share. In 76 such layers a second search moved it by a mean 22% (0.24 eV) in r²SCAN+rVV10, and by up to 2 eV, with a change of sign. It moved 78 plain overlayers' shifts by a mean 4%, and seven of those by 0.05 to 0.5 eV.", "lowest_structure_in_r²SCAN+rVV10": "Back bonds broken in the cell: 2 (2 of them to the starting surface's bridging OH, NHₓ or F). Added atoms that lie beneath a neighbour, other than H on N, O or a halogen: 0. Still whole: 0 of the 1 HCl. New bonds among the surface's own atoms: 1 In–O. Formed, and still on the surface: 1 H₂O (1 bonded to an atom of the surface).", "reaction_energies_eV (negative is downhill)": [{"reaction": "HCl(g) → HCl(surface, split or whole)", "mean_from_the_starting_surface": {"r²SCAN+rVV10": -2.17, "RPBE": -1.39, "rev-vdW-DF2": -1.91, "HSE06": -1.89}, "methods_on_its_sign": "they agree"}], "taking_off_an_atom": {"about": "The energy to take one atom of the surface into the gas, alone or with ligands from within 5 Å. PET-MAD-S ranked up to 12 unlike atoms that have enough within that reach, mostly with only their own and the nearest others, and DFT relaxed what the easiest of those left behind. That had no further search, so each value is an upper bound on its reaction's energy in this cell. A lone atom was taken from a modified site. Bonds and moves are net changes, since a like atom can drop into the hole. Only these products were tried.", "from_this_surface": [{"leaves_as": "H₂O(g)", "its_unpaired_electrons_in_r²SCAN+rVV10": 0, "energy_eV": {"r²SCAN+rVV10": 1.22, "RPBE": 0.57, "rev-vdW-DF2": 1.04, "HSE06": 0.93}, "methods_on_the_sign": "they agree", "bonds_cut": {"In–O": 1}, "its_ligands": "It had 2 of its 2 ligands already.", "atoms_tried": 12, "largest_move_of_the_rest_Å": 0.61}]}, "the_modified_layer": {"about": "All in r²SCAN+rVV10, as means over each group. For the surface's own atoms, two numbers are the values before and after the modification. Bonds are judged by distance. A back bond joins two of the starting surface's atoms, other than H and terminal groups, and counts as broken once it's 25% longer or another atom has gone into it. ICOHP (more negative for a stronger covalent bond, and not a bond energy) and the bond order ICOBI come from our DFT code's own, still provisional projection, and compare only between bonds of the same elements. Bader's charges are left out where their basins are in doubt. Löwdin's depend on the projection, and show only trends.", "added_atoms": [{"atoms": "1 Cl, bonded to 2 In", "height_over_those_Å": 1.83, "Bader_charge_e": -0.7, "Löwdin_charge_e": -0.35, "Cl–In": {"length_Å": 2.717, "range_Å": [2.65, 2.78], "ICOHP_eV": -2.7, "ICOBI": 0.38}}, {"atoms": "1 H, bonded to 1 O", "height_over_those_Å": 0.0, "Bader_charge_e": 0.65, "Löwdin_charge_e": 0.38, "H–O": {"length_Å": 1.027, "ICOHP_eV": -8.35, "ICOBI": 0.64}}], "lowest_and_highest_added_atom_over_the_starting_top_Å": [-0.46, -0.46], "mean_distance_to_the_nearest_like_added_atom_Å": {"Cl": 14.32, "H": 14.32}, "the_surface's_atoms": [{"atoms": "2 In, bonded to 1 Cl of the added atoms", "rise_Å": -0.04, "Bader_charge_e": [1.97, 1.93], "change_of_Löwdin_charge_e": -0.07, "back_bonds_an_atom": {"before": 6.0, "kept": 5.0, "broken": 1.0}, "kept_back_bonds": {"to": "O", "length_Å": [2.204, 2.188], "ICOHP_eV": [-3.42, -3.52], "ICOBI": [0.414, 0.428]}}, {"atoms": "1 O, bonded to 1 H of the added atoms", "rise_Å": 0.48, "Bader_charge_e": [-1.25, -1.23], "change_of_Löwdin_charge_e": 0.1, "back_bonds_an_atom": {"before": 2.0, "kept": 0.0, "broken": 2.0, "new": {"In": 1.0}}}], "broken_back_bonds_in_the_cell": 2}, "levels_eV": {"about": "The edges are the highest filled and lowest empty levels on the mesh, from the vacuum over the top face. The whole slab's are often states of its untreated back, so the upper half's take only levels with a third or more of their weight above about the starting slab's middle, and can jump by 1 eV or more as a level crosses that share. They are a thin slab's, which may be surface states, and aren't the bulk's ionisation energy or electron affinity.", "edges": {"r²SCAN+rVV10": {"before": {"whole_slab": [-5.77, -4.0], "upper_half": [-5.77, -4.0]}, "after": {"whole_slab": [-6.1, -4.33], "upper_half": [-6.1, -4.33]}}, "HSE06": {"before": {"whole_slab": [-6.43, -3.7], "upper_half": [-6.43, -3.7]}, "after": {"whole_slab": [-6.77, -4.04], "upper_half": [-6.77, -4.04]}}}, "rise_of_the_vacuum_level_over_the_held_atoms'_potential": {"r²SCAN+rVV10": 0.37, "RPBE": 0.35, "rev-vdW-DF2": 0.35, "HSE06": 0.38}}, "other_structures": {"others_that_r²SCAN+rVV10_relaxed_to_within_0.01_to_0.2_eV_a_cell": 6, "some_with_other_sites_or_bonds (which needn't be the next lowest)": [{"r²SCAN+rVV10_energy_above_this_one_eV_a_cell": 0.12, "added_atoms": "1 Cl bonded to 1 In; 1 H bonded to 1 O. Broken bonds of the surface's own: 0."}]}, "structure": {"about": "Relaxed in r²SCAN+rVV10, in Cartesian Å, and without its 89 deepest atoms.", "cell": [[14.324, 0.0, 0.0], [-7.162, 12.405, 0.0], [0.0, 0.0, 30.0]], "added": ["Cl -4.00 8.23 12.19", "H 1.03 5.56 12.18"], "others": ["H 2.80 4.59 12.63", "H -0.54 5.57 12.57", "H 1.86 11.54 12.55", "H 5.45 11.35 12.38", "H -5.41 11.49 12.34", "O 0.16 6.11 12.17", "H 10.95 2.60 12.10", "O 2.31 4.79 11.83", "O 1.90 12.03 11.73", "O 5.38 11.44 11.42", "O -5.52 11.42 11.39", "O 0.00 1.98 11.26", "O 10.82 2.31 11.19", "O 3.64 1.81 11.05", "O 6.89 8.31 10.99", "O 8.92 5.00 10.90", "O 6.97 2.08 10.89", "O 5.47 5.22 10.88", "O 3.78 8.14 10.78", "O -1.81 11.59 10.76", "O -2.07 4.95 10.74", "In 1.82 2.86 10.48", "In 7.26 6.29 10.46", "In 10.80 0.08 10.46", "In 5.16 3.14 10.44", "In 8.69 9.36 10.43", "In 8.81 2.96 10.41", "In 0.13 12.38 10.34", "In 3.52 6.05 10.30", "In 10.65 6.23 10.28", "In -0.03 0.09 10.28", "In -1.51 3.01 10.11", "In 5.34 9.42 10.10", "In -3.70 12.32 10.10", "In -0.36 6.07 10.00", "In -1.80 9.65 9.98", "In 2.09 9.03 9.93", "O 0.36 10.18 9.85", "O -1.91 7.58 9.80", "O 1.54 6.95 9.73", "O 9.06 7.47 9.54", "O 9.15 0.92 9.53", "O 3.29 4.04 9.49", "O -3.91 10.18 9.47", "O 3.56 10.62 9.47", "O 0.34 4.07 9.45", "O 12.49 0.93 9.34", "O 7.13 10.56 9.33", "O 1.67 0.92 9.26"]}, "run_times": ["r²SCAN+rVV10 relaxation of the starting surface in our DFT code, with other functionals' single points (138 atoms): 1,488 s on 16 vCPUs (Intel Xeon).", "r²SCAN+rVV10 relaxations of a gas in our DFT code, with other functionals' single points, 2 runs (2 to 3 atoms): 291 to 800 s each on 8 vCPUs (AMD EPYC).", "relaxations with the treatment undone, on the learned potential PET-MAD-S (1.6): 70 s on 16 vCPUs (Intel Xeon).", "HSE06 single points in our DFT code, from r²SCAN+rVV10's states, 2 runs (138 to 140 atoms): 56 to 87 s each on one H200.", "basin hopping on the learned potentials PET-MAD-XS and PET-MAD-S (1.6), 2 runs (140 atoms): 1,501 to 2,200 s each on 16 vCPUs (AMD EPYC, Intel Xeon).", "r²SCAN+rVV10 relaxations of a coverage's candidates in our DFT code, with other functionals' single points (140 atoms): 2,789 s on 16 vCPUs (AMD EPYC).", "relaxations with a learned potential, and not DFT (140 atoms): 2 s on one shared H100.", "r²SCAN+rVV10 relaxations of the surfaces that products leave behind, in our DFT code, with other functionals' single points (137 atoms): 1,516 s on 16 vCPUs (Intel Xeon)."]}